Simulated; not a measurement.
{"formula": "BiSnSbO6", "space_group": "P312", "property": "point defect", "of": {"defect": "Sb vacancy"}, "method": {"name": "HSE06 supercell at one k-point, with the atoms held where r²SCAN left them after a search in PBEsol, and corrected for its size", "program": "VASP 6.6.1, with our DFT code for the band gap and the permittivities, and pydefect 0.10.1 for the correction"}, "notes": ["Charges from +3 to −5 were calculated, in a supercell of 72 atoms whose images lie 9.9 Å apart. There, at one mean-value k-point, away from Γ, VASP relaxed 62 defect structures with PBEsol, and then, with r²SCAN, the best at each charge that the defect held. A relaxation stops, often at its first step in the second functional, once it is predicted to gain under 4 meV more in the first or 8 meV in the second, and that gain is counted. One that runs out of steps may have up to 50 meV left. The size correction (after Kumagai and Oba) uses a static permittivity of 23 to 25 by axis.", "Only the nearest neighbours are listed, so longer bonds may be left out.", "The remaining notes are on the crystal's structure and ground state.", "With spin–orbit coupling a gap in r²SCAN is usually too narrow, so it needn't be nearer the real one than the gap without."], "caution": "Some of these results are doubtful; see the notes after them.", "values": {"host_band_gap_eV": 3.45, "stable_charges": [0, -1, -2, -3, -5], "further_charges_may_be_stable": true, "transition_levels": [{"charges": "0/-1", "above_valence_band_eV": 0.53, "below_conduction_band_eV": 2.91}, {"charges": "-1/-2", "above_valence_band_eV": 1.04, "below_conduction_band_eV": 2.41}, {"charges": "-2/-3", "above_valence_band_eV": 1.23, "below_conduction_band_eV": 2.22}, {"charges": "-3/-5", "above_valence_band_eV": null, "below_conduction_band_eV": null}]}, "structure": {"cell": {"a": 5.357, "c": 4.965}, "sites": [["Bi", "1a", 0, 0, 0], ["Sn", "1d", "1/3", "2/3", 0.5], ["Sb", "1f", "2/3", "1/3", 0.5], ["O", "6l", 0.3697, 0.01, 0.2791]], "relaxed_in": "r²SCAN", "starting_structure": "a calculated one, made by putting other elements into a structure from the Materials Project or the Crystallography Open Database and relaxing it with the learned potential PET-OMat"}, "ground_state": {"method": "r²SCAN", "program": "our DFT code", "energy_above_hull_meV_per_atom": 30, "magnetic_order": "none"}, "notes_on_the_results": {"notes": ["VASP then ran HSE06 on seven of the defect's structures and on the perfect cell, with the atoms held. Those are the states that were stable in r²SCAN or might become so, and the hybrid hasn't tested any other charge. The valence-band top is the perfect cell's highest level, moved by r²SCAN's step from its k-point to the true top, and the gap of 3.4 eV is HSE06's by our DFT code. These values leave out spin–orbit coupling, which narrows the ground state's gap by 0.39 eV.", "A hybrid can put a charge's structures and spins in another order than r²SCAN does, and tends to favour bonds between anions. So any other one that r²SCAN had relaxed was to be repeated too, if by r²SCAN's differences of energy it would come within 0.2 eV of being stable in HSE06, within 0.5 eV at a charge that HSE06 hadn't yet run, or within 0.8 eV where it has more such bonds than r²SCAN's choice. Four such states at a charge of +3, +2 and +1 were left out, since r²SCAN holds their carriers only loosely. One of them may be stable all the same. No other came so near.", "As the Fermi level rises through the gap, the defect's charge goes from 0 to −1, then −2, then −3, then −5. (0/−1) lies 0.53 eV above the valence-band top and 2.91 eV below the conduction-band bottom. (−1/−2) lies 1.04 eV above the valence-band top and 2.41 eV below the conduction-band bottom. (−2/−3) lies 1.23 eV above the valence-band top and 2.22 eV below the conduction-band bottom. No positive state was found to be stable in the gap.", "At a charge of −5, its 6 nearest O (at first 1.99 Å away) move about 0.25 Å outwards. At a charge of −3, one O atom nearby moves 3.1 Å, into the empty site, and then has 1 Sn at 1.97 Å and 1 Bi at 2.07 Å, while 2 other O atoms move 2.7 to 3.0 Å, and two O have formed a bond of 1.47 Å. At a charge of −2, with one unpaired electron and 93% of the atoms' spin on two O, one O atom nearby moves 3.1 Å, into the empty site, and then has 1 Sn at 1.94 Å and 1 Bi at 2.08 Å, while 2 other O atoms move 2.6 to 3.1 Å, and two O have formed a bond of 1.36 Å. At a charge of −1, one O atom nearby moves 1.8 Å, into the empty site, and then has 2 O at 1.44 to 1.50 Å. At a charge of 0, with one unpaired electron and 83% of the atoms' spin on two O, one O atom nearby moves 3.0 Å, into the empty site, and then has 1 Sn at 1.95 Å and 1 Bi at 2.09 Å, while 2 other O atoms move 2.6 Å, and 4 atoms have between them formed 2 O–O bonds of 1.40 to 1.43 Å.", "At a charge of 0, HSE06 leaves a force of 2.9 eV/Å, net of any in the perfect cell, on an atom, so that state might gain up to some tenths of an eV by relaxing.", "At a charge of −3 or above, the vacancy's holes can bond the anions around it in many ways. So further starting structures brought those anions together, or moved one towards the empty site. The most promising new structures, if any, were also relaxed in r²SCAN, and count where it finds them clearly lower. A still lower one isn't ruled out. At a charge of −5 the correction for the cell's size is 3.5 eV. It takes the charge as a point, and hasn't been tested here at so high a charge, so what rests on that state is less sure than usual.", "The study in r²SCAN has these doubts, which the hybrid hasn't tested. With the Fermi level at the conduction-band bottom, Sn on Sb's site and a distant vacancy of Sn together cost 1.4 eV less, so there this vacancy may turn into such a pair.", "The charge −2 is stable by only 0.09 eV, which is within this method's error, so it may not be stable at all. In such a compound of Bi, HSE06's gap may be too wide as well as too narrow, and the levels' depths err with it.", "Another form of this crystal is 1 meV per atom lower, so this one may be unstable to a distortion that this supercell can't hold.", "Separate calculations, on this crystal or similar ones, suggest that, at a charge of −3, −4 or −5, the vacancy may have a lower structure than this search found. So a level may be off by some tenths of an eV. The values and notes are for the structures that were found, which may persist behind a barrier that wasn't calculated.", "At one or more charges, the potentials at the distant atoms, on which the correction for the supercell's size is aligned, disagree among themselves. So that correction is unusually uncertain there, and the values that it's likeliest to spoil aren't given.", "The remaining notes are on the crystal's structure and ground state.", "Without spin–orbit coupling, a wide gap in r²SCAN of an oxide of Bi is typically within about 10% of the measured edge of absorption."], "on_the_method": {"known_error": "This sort of defect wasn't checked systematically, but donors' levels deeper than 0.1 eV were 0.3 eV from measured ones on average, and anion vacancies' 0.5 eV."}}, "run_times": {"this_property": ["Our DFT code, r²SCAN single point (9 atoms, 96 k-points): 7 s on 4 vCPUs (AMD EPYC).", "Our DFT code, HSE06 single point with band energies (9 atoms, 96 k-points, bands at 2 k-points): 46 s on 16 vCPUs (Intel Xeon).", "Our DFT code, r²SCAN single point with band energies (9 atoms, 150 k-points, bands at 4 k-points): 14 s on 4 vCPUs (Intel Xeon).", "Our DFT code, r²SCAN DFPT Γ-point phonons, permittivity and Born charges with their ground state (9 atoms, 96 k-points, further k-points of its own for the field's response): 39 s on 16 vCPUs (Intel Xeon).", "pydefect, finite-size charge corrections, 78 runs: 2 to 6 s each on 4 vCPUs, summing to 3.6 min.", "Its runs, timed or not, include those on the perfect crystal, and the semilocal search for the defect's structures."]}}